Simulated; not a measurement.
{"material": "amorphous SiO₂/largely crystalline HfO₂ with an oxide layer of 75% Ge and 25% Gd", "family": "dipole layers between amorphous silica and largely crystalline hafnia", "design": {"dopant": "Gd", "codopant": "Ge", "share": 75}, "added_cations_1e14_per_cm2": {"Gd": 1.81, "Ge": 5.44}, "method": "Learned potentials made this structure. NEP89 quenched the two films, and PET-MAD relaxed them, and then, with every mass set to 25 u, melted the middle of the stack at 5000 K, held it at 3200 K for 4.5 ps, cooled it to 1400 K in 9 ps and then to 100 K, and relaxed it. r²SCAN in VASP at 420 eV (PAW, Γ point, dipole correction) then relaxed it for up to 12 steps, towards 0.12 eV/Å. Atoms tagged 0 stayed where the potentials put them, and those tagged 2 moved as one body. A threshold shift is the vacuum step of a blank, which is the same stack with a layer of HfO₂, less this stack's. The learned potential is poor for open 4f shells, so it melted Y in place of Gd, and only the DFT relaxation tells the two apart. There Gd is trivalent, with its 4f electrons held in the core, so their levels are left out of the gap. Our DFT code has no PAW file of Eu, Gd or Yb with 4f in the core, so VASP calculated these cells. The undoped ones are our DFT code's.", "check_against_measurements": "This method missed its check: for six elements, differences between mean shifts were 0.32 V off, where 0.25 was allowed and predicting no change gives 0.44. That supports a large change's direction, and not its size. The other quantities are unchecked. Measured with Gd alone, in other stacks: about −0.35 V from a cap of unknown dose, though +0.11 V without the gate's silicon overlayer (Caraveo-Frescas et al., Applied Physics Letters, 2012). No measured shift was compared for Ge.", "limits": "There is no silicon channel, gate metal or fixed charge, and the layer was put at the interface by hand. The potentials have no explicit long-range electrostatics. PET-MAD's energies favour large dipoles more than r²SCAN's do, so it probably exaggerates differences between layers. The slab's free faces can set its gap. The melt's height is fixed by an assumed volume for each oxide, which the added thickness mostly repeats.", "note": "This is one small glass. Its step scatters from glass to glass by 0.6 to 1.2 V, depending on the layer, so only the mean of many is a prediction. A state's shares are of its weight inside VASP's PAW spheres, and another division would give other shares.", "zero_of_the_shifts": "The blank only adds HfO₂ to HfO₂, which should shift nothing, yet its vacuum step lies 0.26 ± 0.05 V from that of the stack with no layer, for an unknown cause. So the zero of these shifts is unsure by about that much, and those from the blank were mostly more negative than the measured ones. This layer's mean shift is negative from the blank and positive from the stack with no layer, so the calculation doesn't show which way it moves a threshold.", "threshold_shift_of_all_cells_V": {"mean": -0.176, "standard_error": 0.08, "cells": 125, "mean_from_the_stack_with_no_layer": 0.092}, "r2SCAN": {"vacuum_step_hafnia_less_silica_eV": -2.292, "slab_gap_eV": 3.964, "highest_filled_state_shares": {"O": 0.93, "Si": 0.0, "Hf": 0.01, "Ge": 0.02, "Gd": 0.04}, "lowest_empty_state_shares": {"O": 0.17, "Si": 0.0, "Hf": 0.79, "Ge": 0.04, "Gd": 0.0}, "threshold_shift_V": 0.869, "largest_force_left_eV_per_angstrom": 0.073, "dopants": {"Gd": {"effective_coordination_number": 4.76, "oxygen_bond_angstrom": 2.229, "share_of_its_oxygens_on_Si": 0.56, "share_of_its_oxygens_on_Hf": 0.22}, "Ge": {"effective_coordination_number": 4.04, "oxygen_bond_angstrom": 1.765, "share_of_its_oxygens_on_Si": 0.41, "share_of_its_oxygens_on_Hf": 0.45}}, "Si_O_Si_bridges": 40, "oxygens_on_one_Si": 16, "O_O_bonds": 0}, "structure_from_the_learned_potentials": {"cell_angstrom": [10.5, 10.5, 29.0], "elements": "O O Si O O O O O O Si Si O Si Si Si O O O Si O O O Si O O O Si Si O O Si O O O Si O Si O O Si O O O O O Si O Si O Si Si O O Si Si Si O O O O O Si O O O O Si Si O O O O Hf Hf O Hf O O Hf O Hf O O Hf Hf O Hf O Hf O O O O O O Hf O O O O O Hf O Hf O O Hf Hf O O Hf O O O O O O O O O Hf O O O O Hf O O Hf Hf Hf O O Hf O Hf Hf O O O O O Hf O O O O O Ge O Ge Gd O Ge O O O O Ge O Ge O O O O Ge Gd", "tags": "10000100011111010100010000011110100100011101110110011100100100010010101011121212111122212122221111112211112121212221212212112212111122222222112211111111111111111111111", "positions_angstrom": [[5.49, 4.544, 10.029], [2.27, 1.735, 8.277], [4.449, 5.534, 6.079], [8.019, 7.15, 5.087], [8.524, 3.012, 6.311], [0.09, 4.902, 10.391], [5.318, 6.712, 5.338], [0.569, 9.319, 8.527], [6.514, 10.289, 7.577], [2.24, 2.211, 9.815], [2.989, 10.033, 10.334], [5.817, 8.656, 9.584], [6.595, 4.519, 16.55], [9.003, 8.309, 15.515], [6.81, 8.898, 8.394], [7.124, 2.329, 12.88], [5.598, 1.404, 5.714], [8.331, 9.041, 9.012], [6.651, 0.181, 5.979], [6.735, 7.722, 7.285], [9.37, 0.597, 7.73], [9.61, 7.239, 16.53], [8.494, 4.187, 7.424], [1.124, 5.967, 8.202], [9.398, 8.479, 6.778], [2.342, 7.92, 7.056], [1.857, 1.486, 6.689], [10.012, 3.451, 9.991], [3.154, 1.121, 10.607], [1.914, 4.069, 12.542], [8.031, 3.48, 12.25], [7.057, 4.287, 8.124], [4.327, 4.764, 12.212], [2.818, 5.676, 5.985], [5.484, 4.293, 8.469], [2.191, 9.688, 15.426], [4.62, 2.615, 6.212], [8.17, 0.663, 5.542], [8.886, 5.684, 7.008], [5.45, 8.408, 11.123], [9.222, 9.504, 11.83], [5.563, 6.843, 11.404], [1.88, 10.378, 6.457], [3.992, 9.111, 11.22], [0.658, 2.321, 10.235], [1.01, 6.123, 9.888], [4.791, 5.529, 7.675], [2.902, 4.612, 11.428], [6.458, 9.125, 12.161], [1.972, 9.331, 7.691], [1.638, 6.504, 6.736], [8.666, 3.125, 10.802], [6.965, 1.415, 16.392], [5.683, 5.237, 11.471], [9.27, 1.555, 6.407], [6.573, 7.714, 5.665], [0.259, 7.424, 10.564], [0.367, 1.914, 6.13], [4.869, 4.063, 5.48], [2.945, 3.617, 10.122], [4.868, 2.918, 7.813], [9.285, 6.987, 6.125], [3.149, 9.836, 8.683], [7.118, 4.849, 12.113], [9.59, 3.572, 8.452], [6.321, 9.27, 5.192], [0.85, 9.951, 14.528], [9.541, 9.507, 8.034], [0.592, 0.988, 14.128], [3.066, 2.214, 5.892], [2.443, 6.012, 10.668], [0.346, 6.641, 5.734], [4.988, 3.958, 19.874], [8.085, 4.342, 19.792], [10.319, 8.44, 19.586], [3.067, 0.673, 22.376], [0.909, 8.819, 13.334], [8.316, 9.765, 21.897], [4.653, 9.792, 19.461], [6.565, 7.36, 23.91], [10.08, 1.554, 18.162], [6.505, 5.5, 20.218], [9.966, 5.492, 20.232], [8.504, 9.566, 19.809], [10.066, 5.921, 22.387], [3.062, 4.546, 23.861], [8.32, 3.256, 23.484], [3.039, 3.252, 19.96], [4.818, 8.508, 23.481], [4.865, 2.026, 18.757], [1.318, 7.037, 22.095], [4.815, 1.791, 22.09], [4.817, 7.039, 22.092], [3.064, 9.797, 23.844], [8.696, 2.528, 19.16], [6.37, 7.776, 17.732], [1.245, 0.442, 18.184], [6.604, 0.135, 20.152], [7.548, 8.762, 16.226], [8.015, 7.775, 18.914], [10.065, 7.359, 23.91], [3.067, 5.92, 22.387], [3.046, 0.463, 20.227], [1.459, 4.596, 19.846], [8.558, 7.845, 14.01], [10.076, 0.419, 20.266], [6.566, 5.923, 22.384], [2.823, 1.882, 18.419], [10.07, 2.106, 23.904], [10.038, 9.558, 15.468], [8.317, 8.51, 23.482], [5.149, 7.845, 19.298], [8.322, 4.515, 21.904], [1.321, 1.79, 22.085], [1.312, 9.762, 21.897], [2.88, 2.934, 16.68], [6.569, 9.802, 23.853], [2.766, 8.542, 19.228], [4.822, 9.763, 21.898], [10.071, 4.549, 23.862], [1.343, 9.756, 19.822], [3.067, 2.103, 23.91], [5.27, 4.082, 15.721], [4.396, 4.981, 18.188], [4.812, 4.513, 21.905], [4.816, 3.256, 23.486], [8.536, 0.19, 18.188], [6.567, 4.549, 23.855], [3.287, 6.774, 18.303], [6.853, 1.628, 18.579], [9.919, 6.812, 18.437], [7.583, 10.368, 14.275], [8.315, 7.04, 22.093], [10.068, 0.671, 22.377], [6.566, 2.109, 23.906], [1.317, 8.506, 23.482], [6.566, 0.674, 22.379], [3.069, 7.357, 23.913], [10.066, 9.8, 23.852], [8.318, 1.79, 22.091], [4.29, 8.031, 16.872], [3.09, 5.807, 20.254], [1.319, 3.255, 23.483], [1.317, 4.511, 21.902], [6.64, 6.101, 16.79], [9.325, 3.492, 13.298], [7.883, 4.103, 15.618], [9.13, 4.953, 17.949], [7.956, 9.172, 12.994], [6.636, 2.903, 20.338], [6.569, 10.273, 15.92], [8.276, 1.93, 14.585], [9.786, 2.464, 16.382], [3.758, 4.436, 16.547], [3.669, 0.07, 17.689], [2.924, 5.911, 16.401], [1.314, 6.138, 18.452], [1.49, 9.809, 10.884], [0.345, 8.793, 11.664], [6.739, 3.76, 17.998], [3.701, 9.574, 16.246], [0.918, 3.0, 18.725], [0.332, 4.783, 15.466], [6.073, 9.904, 17.815], [5.0, 10.063, 15.171], [9.515, 4.264, 16.366], [0.859, 3.21, 14.048]]}, "structure_after_r2SCAN": {"cell_angstrom": [10.5, 10.5, 29.0], "elements": "O O Si O O O O O O Si Si O Si Si Si O O O Si O O O Si O O O Si Si O O Si O O O Si O Si O O Si O O O O O Si O Si O Si Si O O Si Si Si O O O O O Si O O O O Si Si O O O O Hf Hf O Hf O O Hf O Hf O O Hf Hf O Hf O Hf O O O O O O Hf O O O O O Hf O Hf O O Hf Hf O O Hf O O O O O O O O O Hf O O O O Hf O O Hf Hf Hf O O Hf O Hf Hf O O O O O Hf O O O O O Ge O Ge Gd O Ge O O O O Ge O Ge O O O O Ge Gd", "tags": "10000100011111010100010000011110100100011101110110011100100100010010101011121212111122212122221111112211112121212221212212112212111122222222112211111111111111111111111", "positions_angstrom": [[5.449, 4.449, 10.039], [2.27, 1.735, 8.277], [4.449, 5.534, 6.079], [8.019, 7.15, 5.087], [8.524, 3.012, 6.311], [0.062, 4.858, 10.399], [5.318, 6.712, 5.338], [0.569, 9.319, 8.527], [6.514, 10.289, 7.577], [2.192, 2.176, 9.822], [2.929, 9.991, 10.334], [5.792, 8.603, 9.553], [6.328, 4.119, 16.489], [8.798, 7.969, 15.464], [6.81, 8.898, 8.394], [7.037, 2.145, 12.783], [5.598, 1.404, 5.714], [8.329, 9.042, 9.014], [6.651, 0.181, 5.979], [6.735, 7.722, 7.285], [9.37, 0.597, 7.73], [9.37, 6.882, 16.488], [8.494, 4.187, 7.424], [1.124, 5.967, 8.202], [9.398, 8.479, 6.778], [2.342, 7.92, 7.056], [1.857, 1.486, 6.689], [9.97, 3.414, 9.995], [3.084, 1.078, 10.63], [1.827, 4.008, 12.584], [7.936, 3.347, 12.238], [7.057, 4.287, 8.124], [4.246, 4.704, 12.227], [2.818, 5.676, 5.985], [5.484, 4.293, 8.469], [1.962, 9.492, 15.406], [4.62, 2.615, 6.212], [8.17, 0.663, 5.542], [8.886, 5.684, 7.008], [5.363, 8.305, 11.062], [9.133, 9.399, 11.851], [5.494, 6.743, 11.351], [1.88, 10.378, 6.457], [3.915, 9.017, 11.177], [0.605, 2.268, 10.237], [0.968, 6.081, 9.872], [4.791, 5.529, 7.675], [2.808, 4.574, 11.468], [6.362, 8.998, 12.115], [1.972, 9.331, 7.691], [1.638, 6.504, 6.736], [8.613, 3.1, 10.787], [6.747, 1.065, 16.355], [5.608, 5.142, 11.479], [9.27, 1.555, 6.407], [6.573, 7.714, 5.665], [0.177, 7.383, 10.485], [0.367, 1.914, 6.13], [4.869, 4.063, 5.48], [2.865, 3.592, 10.155], [4.868, 2.918, 7.813], [9.285, 6.987, 6.125], [3.149, 9.836, 8.683], [7.016, 4.718, 12.16], [9.59, 3.572, 8.452], [6.321, 9.27, 5.192], [0.616, 9.7, 14.515], [9.541, 9.507, 8.034], [0.276, 0.732, 14.136], [3.066, 2.214, 5.892], [2.368, 5.985, 10.72], [0.346, 6.641, 5.734], [4.711, 3.54, 19.8], [7.8, 3.92, 19.728], [10.045, 8.042, 19.51], [2.79, 0.213, 22.291], [0.765, 8.602, 13.305], [8.04, 9.305, 21.812], [4.398, 9.368, 19.394], [6.288, 6.9, 23.825], [9.811, 1.147, 18.137], [6.228, 5.075, 20.158], [9.702, 5.08, 20.169], [8.236, 9.15, 19.728], [9.789, 5.461, 22.302], [2.786, 4.086, 23.776], [8.043, 2.796, 23.398], [2.766, 2.845, 19.887], [4.541, 8.048, 23.396], [4.594, 1.642, 18.688], [1.041, 6.577, 22.01], [4.538, 1.331, 22.005], [4.54, 6.579, 22.007], [2.787, 9.337, 23.759], [8.408, 2.12, 19.095], [6.116, 7.396, 17.626], [0.981, 0.042, 18.141], [6.336, -0.281, 20.087], [7.312, 8.382, 16.147], [7.742, 7.382, 18.825], [9.788, 6.899, 23.825], [2.79, 5.46, 22.302], [2.778, 0.034, 20.162], [1.188, 4.188, 19.771], [8.41, 7.557, 13.927], [9.808, -0.002, 20.197], [6.289, 5.463, 22.299], [2.556, 1.471, 18.371], [9.793, 1.646, 23.819], [9.828, 9.226, 15.456], [8.04, 8.05, 23.397], [4.886, 7.444, 19.188], [8.045, 4.055, 21.819], [1.044, 1.33, 22.0], [1.035, 9.302, 21.812], [2.598, 2.531, 16.641], [6.292, 9.342, 23.768], [2.487, 8.12, 19.139], [4.545, 9.303, 21.813], [9.794, 4.089, 23.776], [1.082, 9.333, 19.742], [2.79, 1.643, 23.825], [5.005, 3.645, 15.672], [4.099, 4.573, 18.13], [4.535, 4.053, 21.82], [4.539, 2.796, 23.4], [8.278, -0.221, 18.129], [6.29, 4.089, 23.77], [3.011, 6.368, 18.212], [6.575, 1.227, 18.509], [9.649, 6.414, 18.384], [7.394, 10.064, 14.259], [8.038, 6.58, 22.008], [9.792, 0.211, 22.292], [6.29, 1.649, 23.821], [1.04, 8.046, 23.396], [6.29, 0.214, 22.293], [2.792, 6.897, 23.828], [9.789, 9.34, 23.767], [8.041, 1.33, 22.005], [4.009, 7.654, 16.791], [2.818, 5.385, 20.182], [1.042, 2.795, 23.398], [1.04, 4.051, 21.817], [6.323, 5.707, 16.72], [9.216, 3.307, 13.298], [7.638, 3.744, 15.569], [8.818, 4.59, 17.918], [7.85, 8.933, 12.945], [6.355, 2.491, 20.264], [6.36, 9.927, 15.856], [8.164, 1.605, 14.502], [9.532, 2.113, 16.403], [3.496, 4.027, 16.486], [3.42, -0.328, 17.667], [2.68, 5.518, 16.306], [1.041, 5.736, 18.388], [1.432, 9.766, 10.92], [0.266, 8.71, 11.621], [6.464, 3.367, 17.943], [3.472, 9.224, 16.187], [0.637, 2.581, 18.706], [0.123, 4.453, 15.546], [5.819, 9.513, 17.753], [4.78, 9.717, 15.122], [9.255, 3.898, 16.348], [0.752, 2.994, 14.029]]}, "run_times": ["melt and quench of 2 cells with the learned potential PET-MAD, 64 runs (167 atoms): 2,115 to 6,260 s each on 4 vCPUs (AMD EPYC, Intel Xeon).", "r²SCAN relaxation in VASP, 127 runs (167 atoms): 898 to 16,058 s each on 16 vCPUs (AMD EPYC, Intel Xeon).", "HSE06 single point in VASP, 4 runs (167 atoms): 1,691 to 2,529 s each on 16 vCPUs (AMD EPYC).", "r²SCAN relaxation in VASP, with no result as it passed its time limit: 24,004 s on 16 vCPUs (AMD EPYC)."]}